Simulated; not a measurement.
{"formula": "TiFeCo2", "space_group": "P4/mmm", "property": "optical response and colour of a metal", "method": {"name": "r²SCAN", "program": "dft", "known_error": "In our tests on 21 metals, its reflectance near 633 nm missed the measured one by 4 percentage points in the median, but by 19 to 28 in copper, TiN and AuAl₂, and in an earlier test by 38 in VN."}, "notes": ["The spectrum is that of independent particles, without local fields or spin–orbit coupling. The free electrons' damping isn't calculated, but taken as 0.1 eV. The transitions between bands are smeared by 0.1 eV, and their lifetimes, which would smooth peaks and dips, are left out.", "A reflectance is a flat surface's at normal incidence, and the colour is that of its mirror reflection in daylight. They and ε are means over polarisations. The film is free-standing and has that mean ε, and the sunlight is AM1.5G. The sphere is far smaller than the wavelength, and a value for a range is a mean over photon energy.", "These are the figures of the magnetic order that is given, and can change much with that order. The plasma energy and colour can be far off if the moments are false.", "The lowest plasmon is taken as the first energy at which ε₁ rises through zero with an ε₂ under 2, or under 5 if that zero is sharp. The strongest peak of energy loss can lie far higher. Over 8 eV ε₁ often grazes zero, so the plasmon can be many eV wide, and another zero could have counted. Its energy hasn't been tested against measurement.", "The remaining notes are on the crystal's structure and ground state.", "r²SCAN puts the magnetic metals Cr, Fe and Co too low in energy beside many of their compounds, so one that has been made can seem unstable, most of all where that element is among its competing phases.", "r²SCAN can give a metal moments that are too large, or that the real one lacks, and can choose the wrong order."], "caution": "The crystal's structure or ground state is in some doubt; see the notes after the results.", "values": {"unscreened_plasma_energy_of_free_electrons_eV": 4.44, "least_unscreened_plasma_energy_over_polarisations_eV": 3.91, "polarisation_of_plasmon_and_onset": "across c", "lowest_plasmon_eV": 15.77, "interband_onset_eV": null, "reflectance_percent": {"450 nm": 54, "550 nm": 55, "633 nm": 55, "650 nm": 55}, "permittivity_at_633_nm": {"ε1": 12, "ε2": 29}, "interband_ε2": {"0.5 eV": 21, "0.75 eV": 16, "1 eV": 12, "1.25 eV": 14, "1.5 eV": 19, "2 eV": 28, "3 eV": 27, "5 eV": 6.6}, "colour_CIELAB": {"L*": 79, "a*": 0, "b*": 0, "C*": 0}, "sunlight_absorbed_by_an_opaque_piece_percent": 46, "daylight_through_a_10_nm_film_percent": 15, "width_of_hyperbolic_range_eV": 0.0, "absorption_of_a_small_sphere_in_water_um2_per_um3": {"400 to 700 nm": 8.4, "700 to 1350 nm": 4.0}, "mean_interband_ε2_from_800_to_2500_nm": 16}, "structure": {"cell": {"a": 4.11, "c": 2.914}, "sites": [["Ti", "1a", 0, 0, 0], ["Fe", "1c", 0.5, 0.5, 0], ["Co", "2e", 0, 0.5, 0.5]], "relaxed_in": "r²SCAN", "starting_structure": "a calculated one from the Alexandria database"}, "ground_state": {"method": "r²SCAN", "program": "dft", "energy_above_hull_meV_per_atom": 57, "magnetic_order": "ferromagnetic"}, "notes_on_the_results": {"notes": ["The free electrons' plasma energy is 4.44 eV (4.7 across c and 3.9 along c). The plasmon is given for light polarised across c, where the crystal conducts best. That polarisation's ε₁ first rises through zero at 1.02 eV, but with an ε₂ of 15 that is too damped to count as a plasmon. The lowest zero that is sharp, or has little loss, is the plasmon at 15.77 eV.", "Up to 8 eV, the mean ε₂ of the transitions between bands has local peaks of 30 at 1.8 eV and 4.8 at 7.6 eV. For light polarised across c, the ε₂ of the transitions between bands is already over 1 at 0.3 eV, the lowest energy that is looked at, so no onset is given. A clear window, in which it stays under 1 just above the plasmon, is looked for only where the plasmon lies under 5 eV.", "At 633 nm, depending on the polarisation, it reflects 53% across c and 58% along c, a contrast of 5 points.", "Between 0.5 and 5 eV, a small sphere of it in water absorbs with its most prominent peak at 1.03 eV, where its cross-section for each volume is 5.2 μm² per μm³ and ε is 0.51 + 15i for the polarisation that absorbs most. By 5 eV that cross-section has risen further, to 68. The sphere's plasmon needs ε₁ near −3.5 and a small ε₂.", "From 2.89 eV to 3.38 eV, ε₁ is negative for one polarisation and positive for another, and that is the widest of several such stretches. But to count as hyperbolic it has to be larger in size than ε₂ in both, and no such range is 0.05 eV wide. Within that stretch it comes nearest at 3.08 eV, where ε is 4.6 + 26i across c and −4.7 + 26i along c.", "The remaining notes are on the crystal's structure and ground state.", "The crystal's relaxation moved far from the starting structure.", "Another structure of this formula, one built by analogy with a form of TiMnCo₂, in space group Fm-3m, lies 51 meV per atom below the crystal."]}, "run_times": {"this_property": ["r²SCAN single point with independent-particle optics (4 atoms, 4,096 k-points, 72 bands, k·p interpolation between the k-points, spin-polarised): 2.9 min on 4 vCPUs (Intel Xeon)."]}}